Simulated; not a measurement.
{"material": "amorphous Sn₅₇In₄₃ oxide", "family": "amorphous oxide semiconductors", "design": {"base": "In", "second": "Sn", "second_percent": 57, "third": null, "third_percent": 0, "fourth": null, "fourth_percent": 0}, "nominal_atomic_percent": {"In": 15.44, "O": 64.09, "Sn": 20.47}, "method": "The learned potential PET-MAD-S 1.6 cooled 6 melts of about 103 atoms (starting temperature 3400 to 4000 K) at 75 to 250 K/ps, with its pressure corrected to DFT's, to 45% of their starting temperature, and then to 300 K in a few ps. r²SCAN+rVV10 then relaxed each glass's atoms and volume at 0 K. Springs kept the hot anions from pairing. So fast a quench leaves more disorder than a real glass has, and the composition may really crystallise or unmix. VASP then calculated the cells in r²SCAN+rVV10 at one k-point, without spin. A cell counts as relaxed if no force is over 0.15 eV/Å. A learned potential proposes how the ions follow a strain or a field, and directions in which it slides are pinned. That can leave one cell's modulus a fifth too high. The moduli are Voigt's averages, an upper bound. Neighbours are counted within 1.32 times the cation's usual distance to its three nearest anions, and their means are over the cations. The mean bond length averages each kind of bond's median. The formation energy is from the elements' crystals and molecules, whose runs had their own cutoff and k-meshes, with no correction. The electrons' responses are plain r²SCAN's. ε∞ is from our DFT code, by perturbation theory on a 3×3×3 mesh, with the cells as VASP had relaxed them. The ions' part of κ is VASP's, with Born charges from a finite field at one k-point. The spectrum is VASP's, of independent electrons on a 3×3×3 mesh, with the empty bands raised by HSE06's shift. Tauc's line is fitted where α is 30,000 to 200,000 per cm, and no gap is given where it ends well below the cells' lowest transitions. The index is at 633 nm, from our DFT code's ε∞, with that spectrum's dispersion.", "check_against_measurements": {"summary": "Against measurements on dense films and bulk glasses of oxides and oxynitrides, this method's mean error, and its root-mean-square error in a change, were: density 1% low and 5% (45 cases); Young's modulus 18% low and 21% (29 cases); index 1% high and 3% (34 cases); dielectric constant κ 3% low and 37% (76 cases); Tauc gap 13% low and 23% (31 cases, and 1 with no value). Over amorphous materials of all sorts, they were 1% high and 2% for 50 bond lengths, and 1% high and 13% for 53 coordination numbers. No formation energy or thermal conductivity was compared. Those cases had ε∞ from VASP's finite field at one k-point, so the index and κ with our DFT code's ε∞ haven't been compared with measurements.", "properties": {"density": {"bar": "met", "least_change_taken_as_resolved": "12%"}, "Young's modulus": {"bar": "missed, with an error in a change of 21% (23% among films), against a bar of 11% and 64% for predicting no change", "least_change_taken_as_resolved": "26%"}, "refractive index": {"bar": "missed, with an error in a change of 4.1% among films, against a bar of 3.5% and 19% for predicting no change", "least_change_taken_as_resolved": "7%"}, "dielectric constant κ": {"bar": "missed, with an error in a change of 37% (45% among films), against a bar of 15% and 90% for predicting no change", "least_change_taken_as_resolved": "57%"}, "mean bond length": {"bar": "missed, with an error in a change of 2.7% among films, against a bar of 2% and 22% for predicting no change", "least_change_taken_as_resolved": "4%"}, "mean coordination number": {"bar": "missed, with an error in a change of 13% (15% among films), against a bar of 10% and 69% for predicting no change", "least_change_taken_as_resolved": "17%"}}}, "density_g_per_cm3": {"mean": 6.646, "standard_error": 0.051, "cells": 6}, "youngs_modulus_gpa": {"mean": 119.797, "standard_error": 7.401, "cells": 6}, "refractive_index": {"mean": 2.142, "standard_error": 0.009, "cells": 4}, "static_dielectric_constant": {"mean": 14.647, "standard_error": 0.445, "cells": 4}, "mean_coordination": {"mean": 5.734, "standard_error": 0.044, "cells": 6}, "mean_bond_length_angstrom": {"mean": 2.101, "standard_error": 0.003, "cells": 6}, "formation_energy_ev_per_atom": {"mean": -1.763, "standard_error": 0.009, "cells": 6}, "reuss_lower_bound_on_youngs_modulus_gpa": 113.776, "neighbours": {"In": {"O": {"number": 5.708, "median_distance_angstrom": 2.156}}, "O": {"In": {"number": 1.384, "median_distance_angstrom": 2.156}, "Sn": {"number": 1.831, "median_distance_angstrom": 2.06}}, "Sn": {"O": {"number": 5.754, "median_distance_angstrom": 2.06}}}, "notes_on_the_results": {"remarks": ["1 of the 6 melts showed Bragg peaks at first, and ended amorphous only when cooled again, faster.", "HSE06's highest filled and lowest empty levels at Γ, which may be a defect's, lie 2.23, 2.00, 2.13, 2.35 eV apart in the cells. It puts the six levels on each side of the gap 1.09 eV further apart, on average, than r²SCAN does.", "No Tauc gap is given, since the fitted line ends below the cells' lowest transitions.", "The cells' own indices are 2.128, 2.165, 2.146, 2.129, and those cells' mean density is 6.631 g/cm³."]}, "run_times": ["melt and quench on the learned potential PET-MAD-S 1.6, 2 runs (103 atoms): 4,149 to 4,386 s each on 16 vCPUs (AMD EPYC, Intel Xeon).", "r²SCAN response to a field in our DFT code, 4 runs (103 atoms): 30 to 40 s each on one H100."]}